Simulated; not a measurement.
{"formula": "K2NaAgF4", "space_group": "P2/m", "property": "band gap", "method": {"name": "HSE06, without phonons or spin–orbit coupling, but for the values that name the coupling", "program": "dft"}, "notes": ["Coordinates of k are in the reciprocal axes of the conventional cell."], "values": {"band_gap_eV": 4.52, "gap_type": "indirect", "valence_top_at": "zone-boundary point k = (0, 0.5, 0.5)", "conduction_bottom_at": "Γ", "least_direct_gap_eV": 4.64, "least_direct_gap_at": "Γ", "band_gap_with_spin_orbit_eV": 4.47}, "structure": {"cell": {"a": 6.116, "b": 3.564, "c": 6.205, "beta": 109.18}, "sites": [["K", "1a", 0, 0, 0], ["K", "1f", 0, 0.5, 0.5], ["Na", "1e", 0.5, 0.5, 0], ["Ag", "1g", 0.5, 0, 0.5], ["F", "2m", 0.2786, 0, 0.768], ["F", "2n", 0.2735, 0.5, 0.2443]], "relaxed_in": "r²SCAN", "starting_structure": "a calculated one from the Alexandria database"}, "ground_state": {"method": "r²SCAN", "program": "dft", "energy_above_hull_meV_per_atom": 41, "band_gap_eV": 3.04, "magnetic_order": "none"}, "notes_on_the_results": {"notes": ["The gap with spin–orbit coupling is HSE06's, less the 0.05 eV that the coupling takes from the gap in r²SCAN on this structure."], "on_the_method": {"known_error": "In our tests on ten ionic halides to which it gave 4 to 6 eV, HSE06 was 1.1 to 2.6 eV narrower than the measured band gap."}}, "run_times": {"this_property": ["HSE06 single point with band energies (8 atoms, 48 k-points, bands at 5 k-points): 12 s on 16 vCPUs (Intel Xeon).", "r²SCAN+SOC single point with band energies (8 atoms, 80 k-points, with a search for the band edges over many further k-points): 11 s on 16 vCPUs (Intel Xeon).", "Together these used 6.1 vCPU-minutes.", "Of these, the runs added for a study of the band edges with spin–orbit coupling (methods run: r²SCAN+SOC) used 2.9 vCPU-minutes.", "A calculation may also rest on runs that weren't added for it."]}}